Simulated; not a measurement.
{"formula": "MoFe4Ir15", "space_group": "P4/mmm", "property": "relaxed structure and formation energy", "method": {"name": "r²SCAN", "program": "dft", "known_error": "On magnetic metals in our tests, it missed measured formation enthalpies by 0.08 eV per atom and volumes by 2% on average. Its competing phases and elements may have used any of our builds. Put on one zero, their energies agreed within 0.13 meV per atom in nine of ten, but about one magnetic run in fifty ended in another state."}, "notes": ["A learned potential took the relaxation's first steps, and DFT finished it. No distortion of lower symmetry was looked for, except any that an order of spins or orbitals brings, so the crystal may be unstable against one.", "The values with spin–orbit coupling rest on a further run, with no atom moved and the spins started along c. All the others leave it out.", "The hull is built from a list of measured and predicted phases of these elements, in the same method. Most of those were relaxed by a learned potential and then loosely by DFT, which in a few left the potential's cell as it was.", "In our tests the cohesive energies of 22 transition metals missed by 0.4 eV per atom on average, and a compound carries its elements' errors in proportion.", "The states at the Fermi level are averaged over about 0.1 eV.", "A label such as Fe1 counts that element's sites, in the structure's order.", "The formation energy is relative to bcc Mo, ferromagnetic bcc Fe and fcc Ir.", "Our list of phases has no other structure of this formula, so none was compared.", "r²SCAN puts the magnetic metals Cr, Fe and Co too low in energy beside many of their compounds, so one that has been made can seem unstable, most of all where that element is among its competing phases. In our tests, the formation energies of CoSb, Co₂P, Zr₂Co, HfCo₂, FeGe, FeSi and Cr₃Si lay about 0.1 to 0.2 eV per atom above measured ones, but those of Pt's alloys with Cr or Fe (CrPt₃, FePt, FePt₃ and Fe₃Pt) lay about as far below.", "r²SCAN can give a metal moments that are too large, or that the real one lacks, and can choose the wrong order."], "values": {"formation_energy_eV_per_atom": -0.147, "energy_above_hull_meV_per_atom": 16, "cohesive_energy_eV_per_atom": 6.7, "band_gap_eV": 0.0, "states_at_fermi_level_per_eV_per_atom": 0.79, "unenhanced_sommerfeld_coefficient_mJ_per_K2_per_mol_of_atoms": 1.85, "density_g_per_cm3": 19.09, "volume_Å3_per_atom": 13.93, "magnetic_order": "antiferromagnetic", "kind_of_order_is_decided_in_this_method": true, "net_moment_μB_per_formula_unit": 0.0, "formation_energy_with_spin_orbit_eV_per_atom": -0.148, "band_gap_with_spin_orbit_eV": 0.0, "states_at_fermi_level_with_spin_orbit_per_eV_per_atom": 0.8, "dimensions_of_bonding": 3, "is_polar": false, "nearest_neighbours_Å": {"Fe–Ir": 2.66, "Ir–Ir": 2.69, "Mo–Ir": 2.7}, "neighbours": {"Mo": "12 Ir at 2.70 Å [cuboctahedron]", "Fe1 and Fe2": "12 Ir at 2.66 to 2.76 Å [cuboctahedron]", "Ir1": "4 Mo at 2.70 Å and 8 Ir at 2.70 Å [cuboctahedron]", "Ir2, Ir3, Ir4 and Ir6": "4 Fe at 2.66 to 2.70 Å and 8 Ir at 2.69 to 2.71 Å [cuboctahedron]", "Ir5": "8 Ir (6 at 2.70 and 2 at 2.71 Å), 2 Mo at 2.70 Å and 2 Fe at 2.76 Å [cuboctahedron]"}, "shortest_distances_of_other_pairs_Å": {"Fe–Fe": 3.76, "Mo–Mo": 3.82, "Mo–Fe": 3.9}, "lowest_mixture_of_other_formulas": [{"formula": "FeIr7", "space_group": "Fm-3m", "share_of_atoms": 0.533, "formation_energy_eV_per_atom": -0.071, "structure_is_from": "Alexandria"}, {"formula": "FeIr", "space_group": "Pm-3m", "share_of_atoms": 0.267, "formation_energy_eV_per_atom": -0.2, "structure_is_by_analogy": true}, {"formula": "MoIr3", "space_group": "P6_3/mmc", "share_of_atoms": 0.2, "formation_energy_eV_per_atom": -0.36, "structure_is_from": "the Materials Project"}], "energy_above_that_mixture_meV_per_atom": 16}, "structure": {"cell": {"a": 3.817, "c": 19.129}, "sites": [["Mo", "1a", 0, 0, 0], ["Fe", "2g", 0, 0, 0.2041], ["Fe", "2g", 0, 0, 0.4007], ["Ir", "1c", 0.5, 0.5, 0], ["Ir", "2e", 0, 0.5, 0.5], ["Ir", "2h", 0.5, 0.5, 0.2008], ["Ir", "2h", 0.5, 0.5, 0.4006], ["Ir", "4i", 0, 0.5, 0.1001], ["Ir", "4i", 0, 0.5, 0.3011]], "relaxed_in": "r²SCAN", "before_relaxation": {"source": "a calculated one from the Alexandria database", "space_group": "P4/mmm", "cell": {"a": 3.849, "c": 19.179}, "sites": [["Mo", "1a", 0, 0, 0], ["Fe", "2g", 0, 0, 0.2034], ["Fe", "2g", 0, 0, 0.4006], ["Ir", "1c", 0.5, 0.5, 0], ["Ir", "2e", 0, 0.5, 0.5], ["Ir", "2h", 0.5, 0.5, 0.2012], ["Ir", "2h", 0.5, 0.5, 0.4007], ["Ir", "4i", 0, 0.5, 0.1009], ["Ir", "4i", 0, 0.5, 0.3012]]}}, "run_times": {"relaxation_and_ground_state": ["The learned potential PET-OMat, first guess at the structure, which DFT may not use (20 atoms): 12 s on 4 vCPUs (AMD EPYC).", "r²SCAN single point, 2 runs (20 atoms): 25 s (162 k-points, light settings) and 40 s (36 k-points, spin-polarised) on 4 vCPUs (Intel Xeon).", "r²SCAN single point, 33 runs (spin-polarised): from 13 s (20 atoms, 200 k-points, light settings) to 2.9 min (40 atoms, 264 k-points) on 16 vCPUs, summing to 29 min.", "r²SCAN relaxation, 5 runs (spin-polarised): from 35 s (20 atoms, 128 k-points, 5 steps) to 3.9 min (40 atoms, 264 k-points, 4 steps) on 16 vCPUs (Intel Xeon), summing to 9.8 min.", "r²SCAN single point with band energies (40 atoms, 264 k-points, bands at 99 k-points, spin-polarised): 5.0 min on 16 vCPUs (Intel Xeon).", "r²SCAN single point with density of states (40 atoms, 50 k-points, 400-point k-mesh for the density of states, spin-polarised): 2.3 min on 16 vCPUs (Intel Xeon).", "r²SCAN+SOC single point with density of states (40 atoms, 50 k-points, 400-point k-mesh for the density of states): 12 min on 16 vCPUs (Intel Xeon).", "Together these used 15 vCPU-hours."]}}